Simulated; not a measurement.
{"formula": "Cs3TlCe2S6", "space_group": "C2/m", "property": "spin–orbit splittings at the band edges", "method": {"name": "r²SCAN with spin–orbit coupling", "program": "dft", "known_error": "In our tests on 11 semiconductors with no atom heavier than tellurium, r²SCAN's split-off energies were typically 5% under the measured ones (in Carrier and Wei, arXiv:cond-mat/0403409), while its gaps are usually too narrow, and its spin splittings have had only one test against measurement (Sakano et al., arXiv:1205.3005)."}, "notes": ["The bands, and so the gap, were made self-consistent with spin–orbit coupling, with no atom moved.", "The crystal has an inversion, which with time reversal keeps every level twofold, so no band's spins are split.", "Coordinates of k are in the reciprocal axes of the conventional cell.", "The remaining notes are on the crystal's structure and ground state.", "r²SCAN leaves the 4f electron of trivalent Ce at the Fermi level, which can make an insulator a metal. A partly filled 4f shell has several states in r²SCAN, and a calculation can end in one that is up to 0.1 eV per atom above the lowest.", "Without spin–orbit coupling, a narrow gap in r²SCAN+rVV10 of a compound of Sb, Te, Hg or Tl can be too wide as well as too narrow.", "With spin–orbit coupling a gap in r²SCAN+rVV10 is usually too narrow, so it needn't be nearer the real one than the gap without."], "caution": "The crystal's structure or ground state is in some doubt; see the notes after the results.", "values": {"r²SCAN_gap_without_the_coupling_eV": 0.57, "r²SCAN_gap_with_the_coupling_eV": 0.43, "valence_top_at": "zone-boundary point k = (0, 0, 0.5)", "conduction_bottom_at": "near k = (0.97, 0.47, −0.5)", "valence_spin_splitting_meV": 0, "valence_spin_splitting_coefficient_α_eV_Å": 0, "conduction_spin_splitting_meV": 0, "conduction_spin_splitting_coefficient_α_eV_Å": 0}, "structure": {"cell": {"a": 19.914, "b": 4.211, "c": 9.39, "beta": 107.3}, "sites": [["Cs", "2a", 0, 0, 0], ["Cs", "4i", 0.3505, 0, 0.6659], ["Tl", "2c", 0, 0, 0.5], ["Ce", "4i", 0.3294, 0, 0.167], ["S", "4i", 0.1743, 0, 0.6462], ["S", "4i", 0.1817, 0, 0.0418], ["S", "4i", 0.4643, 0, 0.2456]], "relaxed_in": "r²SCAN+rVV10", "starting_structure": "a calculated one from the Alexandria database"}, "ground_state": {"method": "r²SCAN+rVV10", "program": "dft", "energy_above_hull_meV_per_atom": 34, "magnetic_order": "none"}, "notes_on_the_results": {"notes": ["Without the coupling, neither edge is a threefold level that lies clear of the other bands, so no split-off energy is given.", "The remaining notes are on the crystal's structure and ground state.", "Its Ce comes out tetravalent, with no moment, which is doubtful in a compound without N, O, F or Cl: in our tests Ce was trivalent in all 30 such compounds that had a gap and a measured structure, though most of their formulas ask for that. So the real crystal, if it exists, may have moments on Ce, and then a narrower gap or none, whatever the method's usual error."]}, "run_times": {"this_property": ["r²SCAN single point, 2 runs (12 atoms): 7 s (24 k-points) and 29 s (108 k-points) on 4 vCPUs (Intel Xeon).", "r²SCAN single point with band energies, 2 runs (12 atoms, 80 k-points): 9 s (bands at 45 k-points) and 26 s (bands at 148 k-points) on 16 vCPUs.", "r²SCAN+SOC single point with band energies (12 atoms, 60 k-points, with a search for the band edges over many further k-points): 33 s on 16 vCPUs (Intel Xeon).", "Together these used 21 vCPU-minutes."]}}